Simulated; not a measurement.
{"formula": "YRh2Ga2", "space_group": "I4/mmm", "property": "plasma frequency and Fermi velocity", "method": {"name": "r²SCAN", "program": "The DFT code and BoltzTraP2 26.3.1", "known_error": "In our tests on 28 metals, its plasma frequencies missed the measured ones by 13% in the median and were mostly too high, most of all in the magnets Fe and FeSn, at 1.7 and 2.6 times the measured."}, "notes": ["BoltzTraP2 interpolated the bands from 210 irreducible k-points. The sums over the Fermi surface are at 300 K, without spin–orbit coupling. The plasma frequency is Drude's, unscreened. All electrons are taken to have one mean free path λ, which isn't calculated. Correlations that make electrons heavier are left out."], "caution": "The crystal's structure or ground state is in some doubt; see the notes after the results.", "structure": {"cell": {"a": 4.218, "c": 9.909}, "sites": [["Y", "2a", 0, 0, 0], ["Rh", "4d", 0, 0.5, 0.25], ["Ga", "4e", 0, 0, 0.3736]], "relaxed_in": "r²SCAN", "starting_structure": "a calculated one from the Alexandria database"}, "values": {"plasma_frequency_eV": 5.09, "rms_fermi_velocity_1e5_m_per_s": 6.44, "resistivity_times_mean_free_path_1e-16_ohm_m2": 13.2, "lowest_plasma_frequency_eV": 4.48, "highest_plasma_frequency_eV": 6.14, "resistivity_times_mean_free_path_along_best_axis_1e-16_ohm_m2": 10.3, "resistivity_times_mean_free_path_along_worst_axis_1e-16_ohm_m2": 15.4}, "ground_state": {"method": "r²SCAN", "program": "dft", "energy_above_hull_meV_per_atom": 4, "magnetic_order": "none"}, "notes_on_the_results": {"notes": ["The plasma frequency is 4.48 eV in the ab plane and 6.14 along c, with a root mean square of 5.09. On their own k-mesh, these sums have 0.42 states per eV and atom at the Fermi level.", "The resistivity times λ is 15.4 × 10⁻¹⁶ Ω m² in the ab plane and 10.3 along c, with a harmonic mean of 13.2.", "The remaining notes are on the crystal's structure and ground state.", "Learned potentials relaxed some other structures of this formula and put them higher, and DFT didn't calculate them, so one may still be lower."]}, "run_times": {"this_property": ["r²SCAN single point with band energies, 3 runs (5 atoms, 512 k-points): from 11 s (bands at 89 k-points) to 15 s (bands at 210 k-points) on 4 vCPUs, summing to 40 s.", "BoltzTraP2, band interpolation and Boltzmann transport, 2 runs (5 atoms, 5 bands): 10 s (89 irreducible k-points) and 10 s (210 irreducible k-points) on 4 vCPUs (Intel Xeon).", "Together these used 4.0 vCPU-minutes."]}}